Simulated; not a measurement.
{"formula": "NaCu3F7", "space_group": "C2/c", "property": "effective masses", "method": {"name": "r²SCAN without spin–orbit coupling or phonons, as the bare bands' conductivity masses, averaged over each edge's carriers at 300 K", "program": "The DFT code and BoltzTraP2 26.3.1", "known_error": "We have no test on magnets or on bands as narrow as its electrons' and holes', whose masses depend strongly on the functional, and whose real carriers often hop as small polarons."}, "notes": ["A carrier's mass is the harmonic mean over directions.", "The distance to the next band is the least at one k-point, among the states within 0.1 eV of the edge.", "The moments are held in their order, which a real crystal may have lost at 300 K. Another order, even of nearly the same energy, can halve or double a heavy mass.", "Values are capped at 50 mₑ. A heavier mass is only rough, and the interpolation's noise can make it far too light.", "Coordinates of k are in the reciprocal axes of the conventional cell.", "The remaining notes are on the crystal's structure and ground state.", "r²SCAN can choose the wrong magnetic order, or give one to a crystal that really has none."], "caution": "Some of these results are doubtful; see the notes after them.", "values": {"electron_mass_mₑ": 5.9, "electron_masses_by_direction_mₑ": {"at 16° from [10−1]": 2.4, "at 19° from [101]": 20, "along b": 20}, "electron_density_of_states_mass_mₑ": 12, "effective_density_of_conduction_states_at_300_K_per_cm3": 1e+21, "conduction_bottom_at": "near k = (0.65, 0.12, −0.63)", "distance_to_the_next_conduction_band_of_its_spin_eV": 0.02, "hole_mass_mₑ": 28, "hole_masses_by_direction_mₑ": {"along b": 12, "at 7° from a": "over 50", "at 7° from the normal to the ab plane": "over 50"}, "hole_density_of_states_mass_mₑ": 15, "effective_density_of_valence_states_at_300_K_per_cm3": 1.5e+21, "valence_top_at": "Γ", "distance_to_the_next_valence_band_of_its_spin_eV": 0.11}, "structure": {"cell": {"a": 12.066, "b": 7.292, "c": 6.894, "beta": 120.65}, "sites": [["Na", "4a", 0, 0, 0], ["Cu", "4b", 0, 0.5, 0], ["Cu", "4c", 0.25, 0.25, 0], ["Cu", "4d", 0.25, 0.25, 0.5], ["F", "4e", 0, 0.3936, 0.25], ["F", "8f", 0.0947, 0.2948, -0.0027], ["F", "8f", 0.1545, 0.0357, 0.3938], ["F", "8f", 0.1724, 0.2971, 0.6822]], "relaxed_in": "r²SCAN", "starting_structure": "a measured one from the Crystallography Open Database"}, "ground_state": {"method": "r²SCAN", "program": "dft", "energy_above_hull_meV_per_atom": 1, "magnetic_order": "antiferromagnetic"}, "notes_on_the_results": {"notes": ["The conduction band comes within 0.02 eV of its bottom at a point near k = (0.66, 0.11, −0.61) too.", "Holes, whose edge lies at Γ: 12.3 mₑ along b, 68 at 7° from a and 110 at 7° from the normal to the ab plane, with a harmonic mean of 28.5. Their density-of-states mass, with all bands and valleys, is 15.1 mₑ. At the edge's own wavevector, the next band of its spin lies 0.11 eV lower. Among the states within 0.1 eV of the edge, that vertical distance is no smaller.", "HSE06 puts the conduction bottom near k = (1, 0.33, −0.33), so the electrons' masses may differ from these.", "The gap of these bands, 1.44 eV, is well under HSE06's, 4.81, but HSE06 can overstate the gaps of such compounds, so either may be the nearer.", "The remaining notes are on the crystal's structure and ground state.", "Without a U, the gap in r²SCAN of a compound with moments on an open d shell can be several times too narrow."]}, "run_times": {"this_property": ["r²SCAN single point with band energies, 6 runs (22 atoms, 150 k-points, spin-polarised): from 28 s (bands at 1 k-point) to 68 s (bands at 292 k-points) on 16 vCPUs (AMD EPYC), summing to 5.4 min.", "BoltzTraP2, band interpolation and Boltzmann transport (22 atoms, 10 bands, 614 irreducible k-points): 16 s on 4 vCPUs (AMD EPYC).", "Together these used 87 vCPU-minutes."]}}